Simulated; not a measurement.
{"material": "A free film of wurtzite (P6₃mc) ZnO with (0001) faces, 2 layers of cations thick, at its crystal's own lattice, bare", "series": ["A free film of wurtzite (P6₃mc) ZnO with (0001) faces, at its crystal's own lattice, bare. What changes is the thickness.", "A free film of a compound in the phase wurtzite (P6₃mc) with (0001) faces, 2 layers of cations thick, at its crystal's own lattice, bare. What changes is the compound."], "method": "Plane-wave PAW DFT in VASP 6.6.1, with static nuclei and a 600 eV cutoff, on a neutral periodic film of Zn2O2 with 14 Å of vacuum and a dipole correction. It was cut from the crystal's r²SCAN+rVV10 structure (indexed on a cell of 3.231, 3.231 and 5.200 Å at 90.0°, 90.0° and 120.0°), with a face of 3.231 × 3.231 Å at 60.0°. Energies are on a 3×6 k-mesh that is shifted off Γ. Levels are on a 6×6 one with Γ, which can miss a band's edge, and so are HSE06's energies, as differences from r²SCAN+rVV10's. One-shot HSE06 is HSE06's energy and levels on r²SCAN+rVV10's orbitals, without self-consistency. There is no vibrational energy, substrate or electrode. The learned potential PET-MAD, with an electrostatic term of ours, relaxed 224 arrangements of a face on 1 cut between the layers of cations, with the inside held, and then 19 whole films. With its steps, r²SCAN+rVV10 relaxed 2 structures, and this is the lowest. The others ended +0.00 eV from it. One that only DFT keeps may have little or no barrier against leaving its phase. No larger cell was searched, and no other phase unless the film fell into it. Every atom was free, with no symmetry. The other functionals' values are single points on that structure and on its crystal's. By our own marks, a film keeps its phase if at most a twentieth of its middle layers' bonds break, as few are new, and as vectors they lie within 0.28 Å of the crystal's on average. A bond that moves by over 1.2 Å counts as broken.", "known_errors": ["r²SCAN+rVV10's bare surface energies, as means over Wulff shapes, against 17 measured on oxides, nearly all by calorimetry on powders: 28% off on average (our mark is 25%), and 7 are too large in size; the changes between them are 79% off (mark 50%), and 37 of 49 go the right way. This missed our marks. The measurements disagree too: monoclinic ZrO2 has 3.45 J/m² by its heat of solution (Radha et al., 2009), and 1.93 by that of adsorbing water (Drazin and Castro, 2015).", "r²SCAN+rVV10's shifts of the outer atoms, against 18 from diffraction on TiO2, Al2O3, MgO and ZnO: 64% off on average (our mark is 40%), and 12 are too large in size; 16 of 18 have the right sign. This missed our marks.", "The crystals' ionisation energies in HSE06, one-shot or self-consistent, against 9 from photoemission on oxides and GaN: 7% off on average (our mark is 10%), and 3 are too large in size; the changes between them are 71% off (mark 50%), and 24 of 27 go the right way. This missed our marks.", "A search with twice the effort, from another seed, found a lower form, by over 0.02 J/m², in 0 of 40 bare films that keep their phase. The largest gain was 0.00 J/m², or 0% of their mean surface energy.", "The records give the forms so found, but a film with no such start may have missed as much.", "In PBEsol, Quantum ESPRESSO's energies for each area differ from VASP's by 1.1% on average, in 82 of our bare films.", "On average over the 27 of our bare ZnO films that had both, one-shot HSE06 differs from self-consistent HSE06 by 0.4% in the energy for each area, +0.32 eV (+5.0%) in the ionisation energy and +0.09 eV (+3.4%) in the gap."], "doubts": ["Some of these results are doubtful; see the notes after them."], "thickness_at_the_crystal's_density_nm": 0.52, "r²SCAN+rVV10_phase": "Of the 4 bonds that its middle has as cut, it has broken 0, and it has made 0 new. As vectors they lie 0.62 Å from the crystal's. The coordination there is 3.1. So it has left its phase, as it was cut.", "energies": {"about": "The film's energy over that of its crystal, for the area of its two faces, so it's their mean.", "excess_energy_J_per_m2": {"r²SCAN+rVV10": 0.953, "r²SCAN": 0.793, "PBEsol": 0.695, "LDA": 0.766, "one-shot HSE06": 0.664, "HSE06": 0.664, "spread_as_percent_of_the_main_value": 30}, "the_compound's_usual_phase": "wurtzite (P6₃mc)", "the_film's_energy_over_that_phase's_crystal_meV_per_cation": {"r²SCAN+rVV10": 537.4, "r²SCAN": 447.6, "PBEsol": 392.0, "LDA": 432.0, "one-shot HSE06": 374.4, "HSE06": 374.8}}, "r²SCAN+rVV10_stress": {"about": "The film's stress beyond its crystal's, as the mean of its two faces. It's positive where a face would shrink, and x is along the cell's first axis.", "excess_stress_N_per_m": {"xx": -3.06, "yy": -3.06, "xy": 0.0}}, "r²SCAN+rVV10_polarisation": {"the_crystal's_bound_charge_by_formal_charges": "0.48 e on each face of the cell (85 μC/cm²), positive on the top"}, "levels_eV": {"the_top's_vacuum_over_the_bottom's": {"r²SCAN+rVV10": -0.02, "r²SCAN": -0.02, "PBEsol": -0.02, "LDA": -0.02, "HSE06": -0.02}, "about_the_edges": "Against the vacuum beside each face. The film's own edges are its last filled and first empty levels, wherever in the film they lie.", "the_film's_own_edges": {"r²SCAN+rVV10": {"top": {"ionisation_energy": 5.29, "electron_affinity": 3.45}, "bottom": {"ionisation_energy": 5.31, "electron_affinity": 3.46}, "gap": 1.84}, "one-shot HSE06": {"top": {"ionisation_energy": 6.43, "electron_affinity": 3.13}, "bottom": {"ionisation_energy": 6.45, "electron_affinity": 3.14}, "gap": 3.3}, "HSE06": {"top": {"ionisation_energy": 6.09, "electron_affinity": 2.91}, "bottom": {"ionisation_energy": 6.11, "electron_affinity": 2.93}, "gap": 3.18}}}, "r²SCAN+rVV10_structure": {"about": "Coordinations are Hoppe's effective ones, with their weighted bond lengths. An anion's charge is Bader's, with its hydrogens'. A face's anions are those down to 1.2 Å under its outer layer of cations.", "space_group_within_0.05_A": "P-3m1", "its_cut_leaves_two_like_faces": false, "the_crystal": {"coordination": 4.0, "bond_A": 1.969, "bader_charge_e": 1.27, "anions": ["2 O on 4 cations at 1.97 Å, -1.27 e"]}, "layers_of_cations_from_the_top": {"coordination": [3.1, 3.1], "bond_A": [1.873, 1.873], "bader_charge_e": [1.27, 1.27]}, "spacings_between_them_A": [2.318], "their_changes_from_the_crystal's_percent": [-10.9], "each_face's_anions_and_any_foreign_ones_inside": {"top": ["1 O on 3 cations at 1.87 Å, -1.27 e"], "bottom": ["1 O on 3 cations at 1.87 Å, -1.27 e"]}, "cell_A": [[3.231, 0.0, 0.0], [1.615, 2.798, 0.0], [0.0, 0.0, 16.4]], "fractional_positions": {"O": "0.3318 0.3344 0.5746; 0.6650 0.6681 0.4254", "Zn": "0.6652 0.6677 0.5707; 0.3318 0.3347 0.4294"}}, "notes_on_the_results": {"doubts": ["This film has left the phase that it was cut from, so its values are those of what it became, and its energy for each area isn't that phase's surface energy. "]}, "run_times": ["a crystal's r²SCAN+rVV10 relaxation in VASP, with steps from PET-MAD, 4 runs (2 to 4 atoms): 198 to 322 s each on 8 vCPUs (AMD EPYC).", "a search of the faces with the learned potential PET-MAD, 2 runs (4 atoms): 51 to 58 s each on 16 vCPUs (AMD EPYC).", "a film's r²SCAN+rVV10 relaxation in VASP, with steps from PET-MAD, 2 runs (4 atoms): 160 to 1,418 s each on 8 vCPUs (Intel Xeon).", "a film's single points in VASP, in r²SCAN+rVV10, r²SCAN, PBEsol and the LDA, with Bader's charges by critic2 (4 atoms): 322 s on 8 vCPUs (Intel Xeon).", "a film's one-shot HSE06 single point in VASP, after one in r²SCAN+rVV10 (4 atoms): 219 s on 8 vCPUs (Intel Xeon).", "a film's HSE06 single point in VASP, after one in r²SCAN+rVV10 (4 atoms): 513 s on 8 vCPUs (Intel Xeon).", "a crystal's single points in VASP, in r²SCAN+rVV10, r²SCAN, PBEsol and the LDA, with Bader's charges by critic2, 2 runs (4 atoms): 164 to 258 s each on 8 vCPUs (AMD EPYC).", "a crystal's one-shot HSE06 single point in VASP, after one in r²SCAN+rVV10, 2 runs (4 atoms): 316 to 370 s each on 8 vCPUs (AMD EPYC).", "a crystal's HSE06 single point in VASP, after one in r²SCAN+rVV10, 2 runs (4 atoms): 1,230 to 2,383 s each on 32 vCPUs (AMD EPYC).", "a crystal's r²SCAN+rVV10 relaxation in VASP, with steps from PET-MAD (8 atoms): 727 s on 16 vCPUs (AMD EPYC)."]}